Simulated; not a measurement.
{"film": "amorphous In–Zn oxide (In:Zn = 1:2)", "defect": "an oxygen vacancy", "method": "Plane-wave PAW DFT in VASP 6.6.1, with the potentials In_d, Ga_d_GW, Zn, O and H, at 450 eV, in a periodic amorphous cell of about 72 metal atoms, made self-consistent at the one k-point (¼, ¼, ¼). Each run begins with a rough one in PBEsol, which in a charged cell gives a BRMIX warning, as it starts from neutral atoms. Every run is a single point at a structure that r²SCAN relaxed in our DFT code, in a cell that a learned potential had quenched. A defect's structure is a minimum from a search about one site. It needn't be the lowest there, nor its charge the stable one. The cell has one defect for about 100 O, and a uniform background cancels any charge. Its O are matched to the perfect film's by the least movement, which also names any vacant site, and a distance from the defect is from the nearest of that site and its H. r²SCAN and LAK are meta-GGAs, and HSE06 is a screened hybrid. A quadrupole coupling, as NMR sees it, is C_Q = eQV_zz/h, where V_zz is the largest principal value in size of the electric field gradient at the nucleus, with the atoms at rest and no spin. η is that tensor's asymmetry, from 0 to 1, and near 1 the sign of C_Q means little. Q is 2.85783 for ²H, −25.58 for ¹⁷O, 772 for ¹¹⁵In, 107 for ⁷¹Ga and 122 for ⁶⁷Zn, in mb (Pyykkö, Mol. Phys. 116, 1328, 2018), the last good to 8%. The cores are frozen, so their polarisation is left out. The atoms described are any H, any hydroxyl's O, the nearest metal to any H on metal and, where electrons are trapped, the nearby metal or pair of metals whose spheres gain most s electrons in r²SCAN. Beside an H, those must also match the metals that hold the electrons in our DFT code. If that leaves no O or no metal, the most changed one is added, which is that within 4 Å whose 1s level the defect moves most, up or down. In, Ga and Zn count as bonded to O within 2.65, 2.35 and 2.5 Å, and to H within 2.45, 2.2 and 2.25, and H to O within 1.3.", "film's_making": "The film is modelled by 7 cubic, periodic and stoichiometric cells of 156 atoms, with no surface and no hydrogen of their own. A learned potential cooled each from a melt, at 10 K/ps from 1,900 to 700 K, at no pressure. 1 more of this film's cells was dropped for beginning to crystallise. r²SCAN relaxed the cells to zero pressure, though a cube keeps a shear stress of about 1 GPa, and aged them: it put a vacancy (neutral, and +2) or a proton at each O, or a hydride beside each metal atom, relaxed, undid that and relaxed again, and kept any form that was over 0.04 eV lower with no O–O or metal–metal bond. A wider search can still find lower ones. A sputtered or ALD film isn't made so, and its structure may differ.", "known_errors": "Against PySCF's r²SCAN with all electrons in 11 small molecules, the gradients at In, Ga and Zn were on average 10 to 12% too small with the usual potentials, and 2 to 4% with semicore ones, which free the next s and p shells. With either they were about 4% too small at O, and 3% too large at H. In four cells of amorphous InGaZnO₄, semicore potentials raised In's by 10%, Ga's by 9% and Zn's by 4%. No value here is corrected for that. In five defects' cells with the usual potentials, a cutoff of 600 eV or four k-points moved an element's in r²SCAN by under 1% on average. No larger cell was tried, and no second code has repeated a film.", "lab_check": "Against seven measured couplings of Zn, Ga and O in crystalline oxides and hydroxides, r²SCAN's median miss was 20%, which misses our bar of 15%, LAK's 20% and HSE06's 18%. r²SCAN's were 20 to 26% too small at three Ga, 43% at the one Zn, and up to 17% too large at three O. With semicore potentials, which we tried afterwards, its median miss was 18%. We found none at In or H, or in a film.", "series": "Quadrupole couplings: oxygen vacancies in amorphous In–Zn oxide (In:Zn = 1:2)", "cell": {"name": "cell 6, site 117", "atoms_with_no_defect": "In24 Zn48 O84", "side_Å": 12.61, "film's_density_g/cm³": 6.17}, "charge": "+2", "metals_about_the_vacant_site_in_the_perfect_film": "In2Zn2", "atoms_within_4_Å_of_the_defect_or_described_below,_by_their_numbers_in_this_cell,_xyz_in_Å": "the vacant site: 0.00 0.00 0.00; O 152: 0.32 -0.81 -1.30; Zn 64: 0.49 1.43 -1.51; Zn 53: -2.30 0.40 0.14; In 17: 1.06 0.84 1.96; O 84: 1.92 1.46 0.17; In 15: 0.60 -2.34 0.16; O 73: 1.51 -1.28 1.78; Zn 66: -1.32 -0.79 -2.35; O 98: -2.57 -1.26 -0.81; O 88: -0.22 2.54 1.76; O 110: -1.01 -2.55 1.57; O 82: -2.56 -0.32 1.86; O 89: -0.91 1.08 -2.86; O 72: -2.50 2.08 -0.63; In 18: 2.30 -0.93 -2.33; O 104: 0.01 3.28 -0.95; O 116: 2.07 1.24 -2.68; O 93: 2.35 -2.64 -1.11; In 13: -1.27 -1.13 3.32; O 153: -0.12 0.55 3.73; Zn 56: 1.45 3.48 0.38; In 16: -1.53 3.60 0.52", "about_this_form": ["A wider search in r²SCAN has since found a lower form at this site and charge.", "The film doesn't go back once this defect is undone, so its changes include a lasting rearrangement."], "nuclei": [{"nucleus": "¹⁷O of atom 116", "is": "the most changed O within 4 Å", "neighbours_(and_how_many_O_each_metal_has)": "Zn at 1.97 Å (4 O), Zn at 1.97 Å (5 O), In at 2.16 Å (5 O), In at 2.21 Å (5 O)", "from_the_defect_Å": 3.61, "in_the_perfect_film": "Zn at 1.98 Å (4 O), Zn at 2.10 Å (4 O), In at 2.11 Å (5 O), In at 2.15 Å (5 O)", "moved_from_there_Å": 0.32, "in_the_perfect_film_in_r²SCAN": {"C_Q_MHz": 1.82, "η": 0.99}, "C_Q_MHz": {"r²SCAN": 1.87, "LAK": 1.77, "HSE06": 1.94}, "η": {"r²SCAN": 0.64, "LAK": 0.61, "HSE06": 0.63}}, {"nucleus": "⁶⁷Zn of atom 53", "is": "the most changed metal within 4 Å", "neighbours": "O at 1.86, 1.88 and 1.93 Å; nearest metal Zn at 2.86 Å", "from_the_defect_Å": 2.34, "in_the_perfect_film": "O at 1.96, 1.96, 1.99 and 1.99 Å; nearest metal Zn at 2.91 Å", "moved_from_there_Å": 0.36, "in_the_perfect_film_in_r²SCAN": {"C_Q_MHz": -10.2, "η": 0.76}, "C_Q_MHz": {"r²SCAN": 51.7, "LAK": 52.6, "HSE06": 52.6}, "η": {"r²SCAN": 0.41, "LAK": 0.4, "HSE06": 0.44}}], "other_atoms_within_4_Å": {"columns": "the atom (and its neighbours), its distance from the defect in Å, C_Q in MHz in the perfect film in r²SCAN, the same here in r²SCAN, LAK and HSE06, and η here in r²SCAN", "rows": ["O 152 (In2Zn2) 1.56 -2.13 1.59 1.45 1.71 0.49", "Zn 64 (5 O, was 4 O) 2.14 -4.8 20.7 21.2 21.0 0.13", "In 17 (5 O, was 6 O) 2.39 -135 276 273 292 0.24", "O 84 (In2Zn2) 2.42 -2.76 -3.42 -3.13 -3.72 0.18", "In 15 (5 O, was 6 O) 2.43 -148 184 181 195 0.60", "O 73 (In4) 2.67 2.08 1.70 1.50 1.88 0.80", "Zn 66 (4 O) 2.80 21.6 33.7 34.3 34.3 0.53", "O 98 (In2Zn2) 2.97 2.74 -2.27 -2.18 -2.33 0.65", "O 88 (In2Zn2) 3.10 2.75 -3.38 -3.16 -3.64 0.71", "O 110 (In3Zn) 3.16 -2.79 -3.16 -2.97 -3.33 0.64", "O 82 (In2Zn2) 3.18 -2.10 -2.57 -2.44 -2.69 0.14", "O 89 (Zn4) 3.18 2.44 2.18 2.06 2.27 0.47", "O 72 (InZn3) 3.31 3.52 3.55 3.45 3.65 0.47", "In 18 (5 O) 3.40 -190 139 137 146 0.83", "O 104 (InZn3) 3.42 -2.21 -1.85 -1.78 -1.90 0.85", "O 93 (In3) 3.70 4.61 4.52 4.16 4.80 0.07", "In 13 (5 O) 3.73 -193 -150 -149 -157 0.58", "O 153 (In3Zn) 3.78 -2.77 -2.69 -2.55 -2.84 0.98", "Zn 56 (5 O) 3.79 12.3 17.7 18.2 18.0 0.61", "In 16 (5 O) 3.94 98 164 163 174 0.68"]}, "run_times": ["r²SCAN ground state, with core levels and field gradients, in VASP, 2 runs (155 to 156 atoms): 397 to 470 s each on 16 vCPUs (AMD EPYC, Intel Xeon).", "LAK ground state, with core levels and field gradients, in VASP (155 atoms): 546 s on 16 vCPUs (Intel Xeon).", "HSE06 ground state, with core levels and field gradients, in VASP (155 atoms): 2,083 s on 16 vCPUs (AMD EPYC)."]}